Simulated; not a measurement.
{"formula": "CsK3Tl2Br6", "space_group": "C2/m", "property": "spin–orbit splittings at the band edges", "method": {"name": "r²SCAN with spin–orbit coupling", "program": "dft", "known_error": "In our tests on 11 semiconductors with no atom heavier than tellurium, r²SCAN's split-off energies were typically 5% under the measured ones (in Carrier and Wei, arXiv:cond-mat/0403409), while its gaps are usually too narrow, and its spin splittings have had only one test against measurement (Sakano et al., arXiv:1205.3005)."}, "notes": ["The bands, and so the gap, were made self-consistent with spin–orbit coupling, with no atom moved.", "The crystal has an inversion, which with time reversal keeps every level twofold, so no band's spins are split.", "Coordinates of k are in the reciprocal axes of the conventional cell.", "The remaining notes are on the crystal's structure and ground state.", "Without spin–orbit coupling, the gap in r²SCAN+rVV10 of a halide of Tl or Pb is typically about 10% too narrow.", "With spin–orbit coupling a gap in r²SCAN+rVV10 is usually too narrow, so it needn't be nearer the real one than the gap without."], "structure": {"cell": {"a": 20.681, "b": 4.686, "c": 9.525, "beta": 104.53}, "sites": [["Cs", "2a", 0, 0, 0], ["K", "2c", 0, 0, 0.5], ["K", "4i", 0.3342, 0, 0.171], ["Tl", "4i", 0.3315, 0, 0.6655], ["Br", "4i", 0.1665, 0, 0.5836], ["Br", "4i", 0.1743, 0, 0.0819], ["Br", "4i", 0.4987, 0, 0.2712]], "relaxed_in": "r²SCAN+rVV10", "starting_structure": "a calculated one from the Alexandria database"}, "values": {"r²SCAN_gap_without_the_coupling_eV": 4.11, "r²SCAN_gap_with_the_coupling_eV": 3.8, "valence_top_at": "zone-boundary point k = (1, 0, −0.5)", "conduction_bottom_at": "zone-boundary point k = (1, 0, −0.5)", "valence_spin_splitting_meV": 0, "valence_spin_splitting_coefficient_α_eV_Å": 0, "conduction_spin_splitting_meV": 0, "conduction_spin_splitting_coefficient_α_eV_Å": 0}, "ground_state": {"method": "r²SCAN+rVV10", "program": "dft", "energy_above_hull_meV_per_atom": 28, "magnetic_order": "none"}, "notes_on_the_results": {"notes": ["Without the coupling, neither edge is a threefold level that lies clear of the other bands, so no split-off energy is given."]}, "run_times": {"this_property": ["r²SCAN single point, 2 runs (12 atoms): 11 s (24 k-points) and 28 s (96 k-points) on 4 vCPUs (Intel Xeon).", "r²SCAN single point with band energies (12 atoms, 24 k-points, bands at 76 k-points): 6 s on 16 vCPUs (AMD EPYC).", "r²SCAN single point with band energies (12 atoms, 24 k-points, bands at 18 k-points): 20 s on 4 vCPUs (Intel Xeon).", "r²SCAN+SOC single point with band energies (12 atoms, 24 k-points, with a search for the band edges over many further k-points): 19 s on 16 vCPUs (Intel Xeon).", "Together these used 11 vCPU-minutes."]}}